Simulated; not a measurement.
{"formula": "Tl4HgI6", "space_group": "P4/mnc", "property": "band gap under pressure", "method": {"name": "r²SCAN+rVV10, from cells of slightly less and more volume with the shape and atoms relaxed, at 0 K", "program": "dft", "known_error": "In our tests of r²SCAN on nine mostly stiff crystals without moments, the gap's dE/d ln V was on average 1.0 eV from the measured one and its dE/dP 7 meV per GPa, though a soft crystal's error per GPa can be many times that."}, "notes": ["The slopes leave out spin–orbit coupling, which can change them.", "The remaining notes are on the crystal's structure and ground state.", "Without spin–orbit coupling, the gap in r²SCAN+rVV10 of a halide of Tl or Pb is typically about 10% too narrow."], "structure": {"cell": {"a": 9.321, "c": 9.296}, "sites": [["Tl", "8g", 0.1458, 0.6458, 0.25], ["Hg", "2a", 0, 0, 0], ["I", "4e", 0, 0, 0.2917], ["I", "8h", 0.1444, 0.327, 0]], "relaxed_in": "r²SCAN+rVV10", "starting_structure": "a measured one from the Crystallography Open Database"}, "values": {"gap_slope_with_pressure_meV_per_GPa": -158, "gap_slope_with_log_volume_eV": 3.12, "least_direct_gap_slope_with_log_volume_eV": 3.12, "hydrostatic_bulk_modulus_GPa": 19.7}, "ground_state": {"method": "r²SCAN+rVV10", "program": "dft", "energy_above_hull_meV_per_atom": 0, "band_gap_eV": 1.31, "band_gap_with_spin_orbit_eV": 1.22, "magnetic_order": "none"}, "notes_on_the_results": {"notes": ["With 2% less and more volume (steps of 0.02 in ln V), and the shape and atoms relaxed, the pressure changes by +0.42 and −0.37 GPa, which is a bulk modulus of 19.7 GPa. Each 1% of volume changes a by 0.39% and c by 0.22%.", "The r²SCAN+rVV10 gap changes by −59 meV when squeezed and by +66 meV when stretched, so dE/d ln V is 3.12 eV and dE/dP is −157.8 meV per GPa.", "The gap stays direct, so the least direct gap has nearly the same slope.", "The remaining notes are on the crystal's structure and ground state.", "The crystal's relaxation began in space group P4nc with 22 atoms in the primitive cell, and ended within 0.03 Å of the higher symmetry of space group P4/mnc."]}, "run_times": {"this_property": ["r²SCAN+rVV10 relaxation in a fixed cell, 7 runs (22 atoms, 54 k-points): from 16 s (1 step) to 39 s (3 steps) on 16 vCPUs (AMD EPYC), summing to 3.3 min.", "r²SCAN+rVV10 single point with band energies, 3 runs (22 atoms, 3×3×3 k-mesh): from 27 s (bands at 40 k-points) to 29 s (bands at 25 k-points) on 16 vCPUs (AMD EPYC), summing to 84 s.", "Together these used 75 vCPU-minutes."]}}